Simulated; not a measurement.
{"formula": "DyAsTe", "space_group": "Pnma", "property": "refractive index and optical absorption", "method": {"name": "r²SCAN by independent particles, moved to HSE06's gap, without excitons, local fields, phonons or spin–orbit coupling", "program": "our DFT code"}, "notes": ["If p, d or f levels of Te form a band edge, spin–orbit coupling mixes them, which can shrink the spread between polarisations. The 4f electrons of Dy are held in the core, so every transition from or to them is missing, and the real crystal can absorb light below these onsets.", "Spin–orbit coupling, which is left out, narrows the band gap by an estimated 0.05 eV, but hardly changes the least direct one.", "Coordinates of k are in the reciprocal axes of the conventional cell.", "The remaining notes are on the crystal's structure and ground state.", "Dy is calculated as trivalent, with its 4f electrons held in the core, so their moment and levels are left out. Its PAW file is pslibrary's, regenerated with an added f projector that was set by agreement with VASP.", "The ground state's values with spin–orbit coupling are our DFT code's without it, plus the changes that VASP finds in r²SCAN, since our DFT code can't add it with our PAW files that hold 4f electrons in the core."], "caution": "Some of these results are doubtful; see the notes after them.", "structure": {"cell": {"a": 7.534, "b": 4.049, "c": 9.917}, "sites": [["Dy", "4c", 0.2314, 0.25, 0.1583], ["As", "4c", 0.0958, 0.25, 0.4607], ["Te", "4c", 0.0846, 0.25, 0.8511]], "relaxed_in": "r²SCAN", "starting_structure": "a measured one from the Crystallography Open Database"}, "values": {"refractive_index_at_long_wavelengths": 4.14, "electronic_permittivity": 17.2, "refractive_index_at_589_nm": 4.41, "refractive_index_at_589_nm_by_polarisation": {"along a": 4.71, "along b": 4.82, "along c": 3.69}, "birefringence_at_long_wavelengths": 0.584, "birefringence_at_589_nm": 1.135, "abbe_number": null, "onset_of_direct_absorption_at_1_per_μm_eV": 0.6, "onset_above_band_gap_eV": 0.07, "onset_of_direct_absorption_at_10_per_μm_eV": 1.09, "direct_absorption_at_589_nm_per_μm": 30, "efficiency_of_an_ideal_solar_cell_0.5_μm_thick_by_direct_absorption_percent": 15.3}, "ground_state": {"method": "r²SCAN", "program": "our DFT code", "energy_above_hull_meV_per_atom": 0, "magnetic_order_without_4f_moments": "none"}, "notes_on_the_results": {"notes": ["Every transition is moved up by 0.20 eV, which makes the least direct gap 0.57 eV, as in HSE06. The band gap in HSE06 is 0.53 eV, and without phonons nothing is absorbed between the two.", "The transition across r²SCAN's least direct gap, at the zone-boundary point k = (0.5, 0, 0.5), is allowed: its Kane energy 2|p|²/m is 1.25 eV, as a mean over polarisations (1.7 along a, 0.00 along b and 2.1 along c). Several states lie at each end, and the Kane energy is summed over those at one end.", "Some polarisation reaches 1 per μm at 0.58 eV, and at 0.93 eV all of them do, a spread of 0.35 eV. By axis, it is first reached at 0.59 eV along a, 0.93 eV along b and 0.58 eV along c.", "Up to 8 eV, the mean ε₂, smoothed, has a peak of 18 at 3.6 eV.", "Light of 589 nm lies above the direct gap, so the index there is the real part of a complex one, which we haven't tested and which can change fast with the wavelength. The mean index doesn't rise from 656 nm to 486, where it is 4.55 and 4.45, so it has no Abbe number.", "The mean indices, the absorption, its onsets and the efficiency are from n and k averaged over the three principal polarisations, whose permittivities are the eigenvalues of the complex tensor. The electronic permittivity is the mean of those eigenvalues in the static limit, and so needn't be the mean index squared. At 589 nm the three polarisations have indices of 3.69, 4.71 and 4.82, and coefficients 4πk/λ of 16, 23 and 50 per μm. Where the polarisations differ much, a real film or powder can be far from their mean, depending on its grains' size and orientation.", "Sunlight (AM1.5G) offers 65.7 mA/cm² above the band gap of 0.53 eV, of which a film 500 nm thick on a mirror, with no reflection at its front, absorbs 61.5. With only the radiative loss of a perfect absorber with that gap, a film's efficiency would be 15.3%.", "The onsets share the error of HSE06's gap. We have no test on a narrow gap among heavy atoms with 4f electrons in the core, and in our tests on 56 compounds of Tl, Pb or Bi, HSE06 without spin–orbit coupling missed the measured gap by 0.5 eV on average, and was usually too wide.", "The remaining notes are on the crystal's structure and ground state.", "The ground state's band edges weren't searched for again with spin–orbit coupling, so its gap with that may be too wide.", "Without spin–orbit coupling, a narrow gap in r²SCAN of a compound of Sb, Te, Hg or Tl can be too wide as well as too narrow."], "on_the_method": {"known_error": "We have no test with 4f electrons held in the core, and in our tests on 54 other crystals with direct gaps over 1.2 eV, it missed the refractive index measured below the gap by 3% on average."}}, "run_times": {"this_property": ["Our DFT code, HSE06 single point with band energies (12 atoms, 72 k-points, bands at 5 k-points): 5.9 min on 16 vCPUs (AMD EPYC).", "Our DFT code, r²SCAN single point with independent-particle optics, 2 runs (12 atoms, 120 k-points): 43 s (1 k-point for the optics, 36 empty bands) and 28 min (76 empty bands) on 4 vCPUs (AMD EPYC).", "Together these used 3.5 vCPU-hours."]}}